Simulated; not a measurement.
{"formula": "Sr2YTaO6", "space_group": "P2_1/c", "property": "point defect", "of": {"defect": "W on Ta's site"}, "method": {"name": "HSE06 supercell at one k-point, with the atoms held where r²SCAN left them after a search in PBEsol, and corrected for its size", "program": "VASP 6.6.1, with our DFT code for the band gap and the permittivities, and pydefect 0.10.1 for the correction", "known_error": "Twenty donors' levels were 0.13 eV from measured ones on average, but the eight deeper than 0.1 eV were 0.3 off and the worst 1.2."}, "notes": ["Charges from +1 to −3 were calculated, in a supercell of 80 atoms whose images lie 11.6 Å apart. There, at one mean-value k-point, away from Γ, VASP relaxed 21 defect structures with PBEsol, and then, with r²SCAN, the best at each charge that the defect held. A relaxation stops, often at its first step in the second functional, once it is predicted to gain under 4 meV more in the first or 8 meV in the second, and that gain is counted. One that runs out of steps may have up to 50 meV left. The size correction (after Kumagai and Oba) uses a static permittivity of 24 to 29 by axis.", "Where W has a partly filled d or f shell, its levels are less sure, since its structures and spins come from semilocal functionals, and a hybrid too can misplace such a shell.", "Each charge's spin was chosen at a k-point that splits degenerate levels, and in PBEsol unless another came close there, so a higher one may be the true one. Only the nearest neighbours are listed, so longer bonds may be left out.", "Spin–orbit coupling is left out, though it is strong in the 5d shell of W, so any level or spin that involves that shell is less sure.", "The remaining notes are on the crystal's structure and ground state.", "In a wide-gap oxide of Ti, V, Nb, Ta, Mo or W, the gap in r²SCAN is typically 0 to 15% below the measured edge of absorption, by our tests."], "caution": "Some of these results are doubtful; see the notes after them.", "values": {"host_band_gap_eV": 5.47, "stable_charges": [1, 0, -1, -2], "transition_levels": [{"charges": "+1/0", "above_valence_band_eV": 3.91, "below_conduction_band_eV": 1.56}, {"charges": "0/-1", "above_valence_band_eV": 4.49, "below_conduction_band_eV": 0.98}, {"charges": "-1/-2", "above_valence_band_eV": 5.17, "below_conduction_band_eV": 0.31}]}, "structure": {"cell": {"a": 5.808, "b": 5.883, "c": 10.069, "beta": 125.03}, "sites": [["Sr", "4e", 0.258, 0.0362, 0.7497], ["Y", "2a", 0, 0, 0], ["Ta", "2d", 0.5, 0, 0.5], ["O", "4e", 0.1848, 0.0237, 0.2655], ["O", "4e", 0.2678, 0.6973, 0.041], ["O", "4e", 0.3502, 0.226, 0.0447]], "relaxed_in": "r²SCAN", "starting_structure": "a measured one from the Crystallography Open Database"}, "ground_state": {"method": "r²SCAN", "program": "our DFT code", "energy_above_hull_meV_per_atom": 0, "magnetic_order": "none"}, "notes_on_the_results": {"notes": ["VASP then ran HSE06 on five of the defect's structures and on the perfect cell, with the atoms held. Those are the states that were stable in r²SCAN or might become so, with any other spin that lay lowest in PBEsol but that neither of the two could hold, and the hybrid hasn't tested any other charge. The valence-band top is the perfect cell's highest level, moved by r²SCAN's step from its k-point to the true top, and the gap of 5.5 eV is HSE06's by our DFT code. These values leave out spin–orbit coupling, which narrows the ground state's gap by 0.05 eV.", "As the Fermi level rises through the gap, the defect's charge goes from +1 to 0, then −1, then −2. (+1/0) lies 3.91 eV above the valence-band top and 1.56 eV below the conduction-band bottom. (0/−1) lies 4.49 eV above the valence-band top and 0.98 eV below the conduction-band bottom. (−1/−2) lies 5.17 eV above the valence-band top and 0.31 eV below the conduction-band bottom.", "Counting from the valence-band top, the study from r²SCAN's energies, in the same gap, has (+1/0) at 4.10 eV; (0/−1) at 4.60 eV; (−1/−2) at 5.16 eV.", "At a charge of +1, it has 6 O at 1.94 Å, where Ta had 6 O at 2.00 Å. At a charge of 0, with one unpaired electron and 85% of the atoms' spin on one W, it has 6 O at 1.95 to 2.01 Å, where Ta had 6 O at 2.00 Å. At a charge of −1, with two unpaired electrons and 88% of the atoms' spin on one W, it has 6 O at 2.02 to 2.06 Å, where Ta had 6 O at 2.00 Å. At a charge of −2, with three unpaired electrons and 86% of the atoms' spin on one W, it has 6 O at 2.08 Å, where Ta had 6 O at 2.00 Å.", "In HSE06 some of the charge is in a band at a charge of −3, so that state is left out.", "In the study in r²SCAN, the last electron at a charge of −2 is bound hardly more deeply, if at all, than one that traps itself in the perfect crystal, which gains 0.22 eV with its self-interaction avoided. So it may belong or pass to the host, and that charge may not be stable. In such a compound of Ta, HSE06's gap may be too wide as well as too narrow, and the levels' depths err with it."]}, "run_times": {"this_property": ["Our DFT code, r²SCAN single point (20 atoms, 36 k-points): 21 s on 4 vCPUs (Intel Xeon).", "Our DFT code, HSE06 single point with band energies (20 atoms, 24 k-points, bands at 4 k-points): 85 s on 16 vCPUs (AMD EPYC).", "Our DFT code, r²SCAN single point with band energies (20 atoms, 64 k-points, bands at 4 k-points): 37 s on 4 vCPUs (Intel Xeon).", "Our DFT code, r²SCAN DFPT Γ-point phonons, permittivity and Born charges with their ground state (20 atoms, 36 k-points, further k-points of its own for the field's response): 33 s on 16 vCPUs (AMD EPYC).", "pydefect, finite-size charge corrections, 28 runs: 1 to 3 s each on 4 vCPUs, summing to 60 s.", "Its runs, timed or not, include those on the perfect crystal, and the semilocal search for the defect's structures."]}}